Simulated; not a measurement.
{"fragment": "Al(CH3)3Cl", "formula": "AlC3H9Cl", "face": "Rh(211)", "about": "Part of a network of reactions for the thermal atomic layer deposition of Rh on itself. The slab was cut from the crystal at rev-vdW-DF2's lattice (a = 3.811 Å), and is 8.4 Å thick, with its lowest 50% of atoms held. It has (111) terraces three atoms wide, between (100) steps. In rev-vdW-DF2's tests of this slab with Cl, CO and an adatom, a finer k-mesh than the energies' moved an energy of adsorption by up to 0.02 eV (1.3%), a wider cell (where the site was the same) by 0.006 eV (0.4%), and more held layers by 0.03 eV (1.7%), where the percentages are of those energies' mean size. The clean slab has no moment in rev-vdW-DF2, but r²SCAN+rVV10 has a magnetic state that is 2 meV an atom lower, which isn't used.", "method": "Plane-wave PAW DFT. rev-vdW-DF2 made the structures and vibrations, from starts that learned potentials proposed, and r²SCAN+rVV10, optB88-vdW and RPBE are single points on those structures. optB88-vdW is close kin to rev-vdW-DF2, so their agreement shows little, and RPBE has no dispersion, so it binds large fragments too weakly. A star marks what is adsorbed. Each fragment is alone in its cell on a clean face, where a film that grows is crowded and rough. Energies are electronic, with no zero-point energy unless they say so. The slab is Rh72, with its lowest 36 atoms held, in a cell of 1.07 nm² by 27.5 Å, with a dipole correction. Its k-mesh is 2×2 shifted for structures and 3×3 for energies, which are extrapolated from a Gaussian smearing of 0.2 eV. Each energy had a search for lower electronic states. rev-vdW-DF2's also tested for a magnet, and the other methods have spin only where it found one. Free molecules and solids were relaxed in rev-vdW-DF2 too, in cells and meshes of their own, and each method has one cutoff for them and the slab. Atoms count as bonded within 1.22 times the sum of their covalent radii plus 0.1 Å, and hollows of different stacking aren't told apart. Wavenumbers are with the slab held still, so by the reduced mass the stretch of a bond to one of its atoms is too low, by up to about half where that atom is much the lighter.", "search": "The learned potential PET-MAD relaxed 112 starts, which were made by docking it at random sites. It then tried 96 changes to the lowest. Another learned potential relaxed 144 more starts. DFT relaxed 6 of the proposed structures.", "known_errors": ["Against 9 binding energies of H, O and small molecules on Ru, Rh and Ir, derived from measurements, the mean absolute error was 0.33 eV (29% of the mean size) in rev-vdW-DF2, 0.49 (43%) in r²SCAN+rVV10, 0.33 (29%) in optB88-vdW and 0.29 (25%) in RPBE. In rev-vdW-DF2, all of them were too strong. RPBE's error is mostly that of NH₃ and two alkanes, which it binds too weakly or not at all. In rev-vdW-DF2, 7 differences between them of over 0.2 eV (0.61 on average) were 25% off, and 100% had the right sign. So rev-vdW-DF2 missed our pass mark (0.2 eV and 25%, with differences under 50% off and 85% right in sign). Trends between faces are barely tested. No measured case had a halogen, a precursor or a large ligand, or was on Mo or a compound.", "In all 26 whole reactions that were checked against tabulated enthalpies (of metal halides, carbonyls and RuO₄), all four methods put the way from the gaseous precursor to the film too far uphill, by a mean 1.6 to 1.9 eV a molecule (47% to 57% of the mean size). Their spread doesn't show this error, and how it's shared among the steps is unknown.", "A random 75 early fragments were searched again, about three times as hard and from another seed. In rev-vdW-DF2 that found a state over 0.1 eV lower (3% of a mean formation energy) in 6 of them, by at most 0.8 eV. The larger ones among them had had about 50 to 65 starts on PET-MAD, where later ones have 112."], "first_starts_that_became_something_else_on_PET-MAD": {"Al(CH3)* + 2 CH3* + Cl*": 30, "Al(CH3)2Cl* + CH3*": 30, "Al(CH3)Cl* + 2 CH3*": 14, "Al(CH3)2* + CH3* + Cl*": 10, "others": 9}, "formation_energy_eV": {"reaction": "Al(solid) + 3 CH4(g) + HCl(g) → Al(CH3)3Cl* + 2 H2(g)", "rev-vdW-DF2": -0.64, "r²SCAN+rVV10": -0.98, "optB88-vdW": -0.91, "RPBE": 1.02, "range": "2.00 eV, 225% of their mean size (0.34 eV without RPBE)", "signs": "differ, but only by RPBE's"}, "in_rev-vdW-DF2": {"bonded": "C to 1 Rh (×2); Cl to 1 Rh", "bonds_to_the_slab_Å": {"C2–Rh(s)": [2.46], "C10–Rh(s)": [2.43], "Cl14–Rh(s)": [2.4]}, "own_bonds_Å": {"Al1–C2": 2.01, "Al1–C6": 1.96, "Al1–C10": 2.06, "Al1–Cl14": 2.34}, "bader_charge_e": -0.3, "bader_charges_e": {"Al1": 2.29, "C2": -0.7, "C6": -0.7, "C10": -0.68, "Cl14": -0.66}, "work_function_eV": {"clean": 5.15, "with_it": 4.96}, "d_band_centre_of_the_bonded_atoms_when_clean_eV": -1.68, "largest_move_of_a_slab_atom_Å": 0.11, "wavenumbers_cm-1": "29 47 60 73 96 112 117 125 180 194 211 215 228 245 283 460 533 556 628 649 652 708 766 773 863 1008 1174 1234 1359 1362 1382 1400 1403 2629 2670 2743 2934 2986 3005 3008 3010 3066", "poses_and_their_eV_above_it_on_the_structures_mesh": [["C to 1 Rh (×2); Cl to 1 Rh", 0.0], ["C to 1 Rh; Cl to 2 Rh", 0.0], ["Al to 2 Rh; C to 1 Rh; C to 2 Rh; H to 1 Rh; Cl to 1 Rh", 0.02], ["C to 1 Rh; Cl to 2 Rh", 0.1], ["Al to 5 Rh; C to 2 Rh (×2); H to 1 Rh (×2); Cl to 2 Rh", 0.31]], "structure_Å": "Al1 0.00 0.00 2.95; C2 -1.91 0.08 2.33; H3 -2.16 -0.98 2.07; H4 -2.71 0.44 3.00; H5 -1.87 0.80 1.47; C6 0.50 0.11 4.84; H7 -0.06 -0.62 5.45; H8 0.28 1.11 5.25; H9 1.57 -0.08 4.99; C10 1.07 1.23 1.69; H11 2.13 1.08 1.90; H12 0.68 2.23 1.90; H13 0.64 0.67 0.81; Cl14 0.59 -2.15 2.26; Rh(s) -2.42 -0.66 0.04; Rh(s) 1.45 1.89 -0.61; Rh(s) -0.29 -2.38 0.03"}, "doubts": ["Some of these results are doubtful; see the notes after them."], "notes_on_the_results": {"doubts": ["It has a pose 0.72 eV lower in rev-vdW-DF2 that counts as broken, though its Al–C distance is only 2.72 Å, so its energy depends on where a bond is taken to end.", "In DFT 1 of its 6 starts didn't stay whole, and the lowest of those became Al(CH3)Cl* + 2 CH3*, so this minimum may be a high and short-lived one, whose energy is no guide to how strongly the face binds it."]}, "run_times": ["a search for a fragment's poses with the learned potential PET-MAD (86 atoms): 1,063 s on 16 vCPUs (AMD EPYC).", "relaxations with a learned potential, and not DFT (86 atoms): 32 s on one shared H100.", "rev-vdW-DF2 relaxation of a slab, 7 runs (72 to 86 atoms): 34 to 902 s each on 16 vCPUs (AMD EPYC, Intel Xeon).", "rev-vdW-DF2 single point on a slab, with a search for lower electronic states, 4 runs (72 to 86 atoms): 21 to 371 s each on 16 vCPUs (AMD EPYC).", "r²SCAN+rVV10 single point on a slab, with a search for lower electronic states, 2 runs (72 to 86 atoms): 139 to 575 s each on 16 vCPUs (AMD EPYC, Intel Xeon).", "optB88-vdW single point on a slab, with a search for lower electronic states, 2 runs (72 to 86 atoms): 38 to 177 s each on 16 vCPUs (AMD EPYC, Intel Xeon).", "RPBE single point on a slab, with a search for lower electronic states, 2 runs (72 to 86 atoms): 29 to 99 s each on 16 vCPUs (AMD EPYC, Intel Xeon).", "rev-vdW-DF2 force constants of an adsorbate by finite differences in the DFT code, 3 runs (86 atoms): 941 to 1,204 s each on 16 vCPUs (Intel Xeon)."]}